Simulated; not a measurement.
{"formula": "K3Tl3PbO8", "space_group": "R-3m", "property": "band gap", "method": {"name": "HSE06, without phonons or spin–orbit coupling, but for the values that name the coupling", "program": "dft", "known_error": "In our tests on 150 semiconductors to which it gave 1 to 4 eV, HSE06 missed the measured gap by 0.3 eV on average, and was up to about 1 eV too narrow in ionic ones."}, "notes": ["The change that spin–orbit coupling makes to the gap is from HSE06 made self-consistent with it.", "Coordinates of k are in the reciprocal axes of the conventional cell."], "structure": {"cell": {"a": 6.807, "c": 18.736}, "sites": [["K", "9d", 0.5, 0, 0.5], ["Tl", "9e", 0.5, 0, 0], ["Pb", "3a", 0, 0, 0], ["O", "6c", 0, 0, 0.2703], ["O", "18h", 0.1591, 0.8409, 0.0621]], "relaxed_in": "r²SCAN", "starting_structure": "a calculated one from the Alexandria database"}, "values": {"band_gap_eV": 2.18, "gap_type": "indirect", "valence_top_at": "zone-boundary point k = (0, 0, 1.5)", "conduction_bottom_at": "Γ", "least_direct_gap_eV": 2.27, "least_direct_gap_at": "Γ", "band_gap_with_spin_orbit_eV": 2.15, "least_direct_gap_with_spin_orbit_eV": 2.23}, "ground_state": {"method": "r²SCAN", "program": "dft", "energy_above_hull_meV_per_atom": 0, "band_gap_eV": 1.36, "band_gap_with_spin_orbit_eV": 1.33, "magnetic_order": "none"}, "run_times": {"this_property": ["HSE06 single point (15 atoms, 4×4×4 k-mesh): 38 s on 16 vCPUs (Intel Xeon).", "HSE06 single point with band energies (15 atoms, 16 k-points, bands at 1 k-point): 16 s on 16 vCPUs (Intel Xeon).", "HSE06+SOC single point with band energies (15 atoms, 16 k-points, bands at 1 k-point): 86 s on 16 vCPUs (Intel Xeon).", "Together these used 37 vCPU-minutes."]}}